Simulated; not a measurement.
{"material": "amorphous Mg₀.₈Al₀.₂O₀.₆₇N₀.₂₉ on GaN", "family": "amorphous insulators on GaN and silicon carbide", "design": {"channel": "GaN", "host": "Mg", "guest": "Al", "share": 0.2, "nitrogen": 0.3}, "what": "one periodic stack of amorphous Mg₀.₈Al₀.₂O₀.₆₇N₀.₂₉ and GaN(0001), with two interfaces", "formula": "Al15Ga120Mg59H18N143O56", "method": "Quenched from the melt with the learned potential PET-MAD, and partly relaxed in r²SCAN with the channel's inner planes held. The barriers use this stack's line-up, HSE06 edges for the channel, and dielectric-dependent PBE0 edges for the vibrating glass. The channel is two mirrored halves, whose backs are capped with hydrogen and face each other across a gap.", "check_against_measurements": {"summary": "Barriers for holes were compared with 18 photoemission values from three groups, mostly of simple oxides on GaN. A change of insulator within one group's values was 0.63 eV off, against 1.03 eV for predicting no change, but among the metal oxides alone it was hardly better than predicting no change. Barriers for electrons failed the same check (1.6 eV off, no better than no change), and oxynitrides, the interface's own dipole and the other properties are unchecked.", "properties": {"barrier for holes": {"bar": "missed, with an error in a change of 0.63 eV, where 0.5 was allowed and predicting no change gives 1.03", "least_change_taken_as_resolved": "0.65 eV"}}, "failed": {"barrier for electrons": "an error in a change of 1.63 eV, against a bar of 0.50 and 1.60 for predicting no change"}}, "known_limit": "Against 12 measured cases on GaN and SiC, ten of this method's conduction edges were within about 0.8 eV, as often high as low. MgO's was about 3 eV too low, and that of an oxide of Al and Ti 1.5 eV too high. So a change in the barrier for electrons between insulators was no better than predicting none.", "caveats": ["By our own rule, a cell is partly crystallised if its cations' strongest Bragg peak is over half a perfect crystal's. Glassy ones have 0.15 to 0.4 of it, and some lie between.", "The hybrid's gaps of these glasses can miss those of real films by about 2 eV either way. Silica's is 9.9 eV against a measured 8.9 (Afanas'ev and Stesmans, 2000), and MgO's barriers on GaN are 2.3 eV for holes and 0.1 for electrons, against a measured 1.2 and 2.8 (Supardan and colleagues, 2019)."], "why_null": "On GaN, this method put the conduction edge about 3 eV too low for MgO, and 1.5 eV too high for an oxide of Al and Ti, so it gives no barrier for electrons for insulators like those.", "against_photoemission": "This very pair wasn't compared. In the check's MgO on GaN, the insulator's conduction edge over the channel's valence edge is 2.91 eV below one group's measured value, and the barrier for holes is 1.12 eV above one group's measured value. Nitrogen moves the valence edge, and this design may miss by another amount.", "quench_ps": 13.8, "partly_crystallised": false, "strongest_bragg_peak_of_the_cations": 0.316, "barriers_ev": {"electrons": null, "holes": 0.205}, "r2scan_gap_at_one_k_point_ev": 1.624, "largest_force_left_ev_angstrom": 0.119, "structure_from_learned_potential": {"lattice_angstrom": [[9.567, 5.524, 0.0], [-9.567, 5.524, 0.0], [0.0, 0.0, 47.67]], "sites_fractional": [["Ga", 0.0042, 0.5045, 0.5879], ["Ga", 0.1703, 0.8367, 0.587], ["Ga", 0.0019, 0.0, 0.592], ["Ga", 0.173, 0.3354, 0.5892], ["Ga", 0.3371, 0.6669, 0.5894], ["Ga", 0.3394, 0.1669, 0.5884], ["Ga", 0.5036, 0.5016, 0.5866], ["Ga", 0.6719, 0.8386, 0.5868], ["Ga", 0.507, 0.0046, 0.5885], ["Ga", 0.6747, 0.3397, 0.5917], ["Ga", 0.841, 0.6713, 0.5901], ["Ga", 0.8353, 0.169, 0.5865], ["N", 0.1729, 0.6698, 0.5753], ["N", 0.3387, 0.0011, 0.575], ["N", 0.1698, 0.1668, 0.5764], ["N", 0.3356, 0.5022, 0.575], ["N", 0.5017, 0.8344, 0.5755], ["N", 0.5047, 0.3343, 0.5752], ["N", 0.6723, 0.6701, 0.5752], ["N", 0.8392, 0.0031, 0.5746], ["N", 0.6691, 0.1712, 0.5748], ["N", 0.8386, 0.5045, 0.5751], ["N", 0.0048, 0.8381, 0.575], ["N", 0.0068, 0.3378, 0.5756], ["Ga", 0.1675, 0.6669, 0.5341], ["Ga", 0.3342, 0.0003, 0.5339], ["Ga", 0.1664, 0.1659, 0.5349], ["Ga", 0.3332, 0.5001, 0.534], ["Ga", 0.4999, 0.8334, 0.5342], ["Ga", 0.5011, 0.3329, 0.5344], ["Ga", 0.6682, 0.6671, 0.5341], ["Ga", 0.835, 0.0004, 0.534], ["Ga", 0.6666, 0.1679, 0.5342], ["Ga", 0.8332, 0.5003, 0.5345], ["Ga", 0.9998, 0.8341, 0.5344], ["Ga", 0.0013, 0.3343, 0.5342], ["N", 0.0, 0.5, 0.5207], ["N", 0.1667, 0.8333, 0.5207], ["N", 0.0, 0.0, 0.5207], ["N", 0.1667, 0.3333, 0.5207], ["N", 0.3333, 0.6667, 0.5207], ["N", 0.3333, 0.1667, 0.5207], ["N", 0.5, 0.5, 0.5207], ["N", 0.6667, 0.8333, 0.5207], ["N", 0.5, 0.0, 0.5207], ["N", 0.6667, 0.3333, 0.5207], ["N", 0.8333, 0.6667, 0.5207], ["N", 0.8333, 0.1667, 0.5207], ["Ga", 0.0, 0.5, 0.4796], ["Ga", 0.1667, 0.8333, 0.4796], ["Ga", 0.0, 0.0, 0.4796], ["Ga", 0.1667, 0.3333, 0.4796], ["Ga", 0.3333, 0.6667, 0.4796], ["Ga", 0.3333, 0.1667, 0.4796], ["Ga", 0.5, 0.5, 0.4796], ["Ga", 0.6667, 0.8333, 0.4796], ["Ga", 0.5, 0.0, 0.4796], ["Ga", 0.6667, 0.3333, 0.4796], ["Ga", 0.8333, 0.6667, 0.4796], ["Ga", 0.8333, 0.1667, 0.4796], ["N", 0.1667, 0.6667, 0.4662], ["N", 0.3333, 1.0, 0.4662], ["N", 0.1667, 0.1667, 0.4662], ["N", 0.3333, 0.5, 0.4662], ["N", 0.5, 0.8333, 0.4662], ["N", 0.5, 0.3333, 0.4662], ["N", 0.6667, 0.6667, 0.4662], ["N", 0.8333, 1.0, 0.4662], ["N", 0.6667, 0.1667, 0.4662], ["N", 0.8333, 0.5, 0.4662], ["N", 0.0, 0.8333, 0.4662], ["N", 1.0, 0.3333, 0.4662], ["Ga", 0.1667, 0.6667, 0.4251], ["Ga", 0.3333, 1.0, 0.4251], ["Ga", 0.1667, 0.1667, 0.4251], ["Ga", 0.3333, 0.5, 0.4251], ["Ga", 0.5, 0.8333, 0.4251], ["Ga", 0.5, 0.3333, 0.4251], ["Ga", 0.6667, 0.6667, 0.4251], ["Ga", 0.8333, 1.0, 0.4251], ["Ga", 0.6667, 0.1667, 0.4251], ["Ga", 0.8333, 0.5, 0.4251], ["Ga", 0.0, 0.8333, 0.4251], ["Ga", 1.0, 0.3333, 0.4251], ["N", 0.0, 0.5, 0.4117], ["N", 0.1667, 0.8333, 0.4117], ["N", 0.0, 0.0, 0.4117], ["N", 0.1667, 0.3333, 0.4117], ["N", 0.3333, 0.6667, 0.4117], ["N", 0.3333, 0.1667, 0.4117], ["N", 0.5, 0.5, 0.4117], ["N", 0.6667, 0.8333, 0.4117], ["N", 0.5, 0.0, 0.4117], ["N", 0.6667, 0.3333, 0.4117], ["N", 0.8333, 0.6667, 0.4117], ["N", 0.8333, 0.1667, 0.4117], ["Ga", 0.0, 0.5, 0.3707], ["Ga", 0.1667, 0.8333, 0.3707], ["Ga", 0.0, 0.0, 0.3707], ["Ga", 0.1667, 0.3333, 0.3707], ["Ga", 0.3333, 0.6667, 0.3707], ["Ga", 0.3333, 0.1667, 0.3707], ["Ga", 0.5, 0.5, 0.3707], ["Ga", 0.6667, 0.8333, 0.3707], ["Ga", 0.5, 0.0, 0.3707], ["Ga", 0.6667, 0.3333, 0.3707], ["Ga", 0.8333, 0.6667, 0.3707], ["Ga", 0.8333, 0.1667, 0.3707], ["N", 0.1667, 0.6667, 0.3572], ["N", 0.3333, 1.0, 0.3572], ["N", 0.1667, 0.1667, 0.3572], ["N", 0.3333, 0.5, 0.3572], ["N", 0.5, 0.8333, 0.3572], ["N", 0.5, 0.3333, 0.3572], ["N", 0.6667, 0.6667, 0.3572], ["N", 0.8333, 1.0, 0.3572], ["N", 0.6667, 0.1667, 0.3572], ["N", 0.8333, 0.5, 0.3572], ["N", 0.0, 0.8333, 0.3572], ["N", 1.0, 0.3333, 0.3572], ["H", 0.3333, 1.0, 0.3358], ["H", 0.1667, 0.1667, 0.3358], ["H", 0.3333, 0.5, 0.3358], ["H", 0.5, 0.8333, 0.3358], ["H", 0.6667, 0.6667, 0.3358], ["H", 0.6667, 0.1667, 0.3358], ["H", 0.8333, 0.5, 0.3358], ["H", 0.0, 0.8333, 0.3358], ["H", 1.0, 0.3333, 0.3358], ["Ga", 0.0013, 0.5023, 0.0008], ["Ga", 0.1684, 0.8362, 0.0034], ["Ga", 0.0047, 0.0069, 0.0001], ["Ga", 0.1744, 0.3389, 0.0029], ["Ga", 0.3345, 0.6673, 0.9954], ["Ga", 0.3411, 0.1732, 0.9973], ["Ga", 0.5013, 0.4992, 0.9997], ["Ga", 0.6647, 0.8368, 0.0011], ["Ga", 0.4975, 0.001, 0.9994], ["Ga", 0.6741, 0.34, 0.9998], ["Ga", 0.8317, 0.6751, 0.9978], ["Ga", 0.8341, 0.1681, 0.0046], ["N", 0.1691, 0.6668, 0.013], ["N", 0.3363, 0.0057, 0.0136], ["N", 0.173, 0.1693, 0.0134], ["N", 0.3382, 0.5065, 0.0138], ["N", 0.4966, 0.8353, 0.0127], ["N", 0.5054, 0.3352, 0.0132], ["N", 0.6665, 0.6695, 0.013], ["N", 0.8352, 0.0007, 0.0144], ["N", 0.6646, 0.1669, 0.0135], ["N", 0.8377, 0.5099, 0.0128], ["N", 0.9993, 0.8378, 0.0133], ["N", 0.0031, 0.3374, 0.0144], ["Ga", 0.1681, 0.6661, 0.0542], ["Ga", 0.3347, 0.002, 0.0545], ["Ga", 0.1681, 0.1663, 0.0544], ["Ga", 0.3351, 0.5023, 0.0544], ["Ga", 0.4985, 0.833, 0.0539], ["Ga", 0.5002, 0.3333, 0.054], ["Ga", 0.6668, 0.6665, 0.0541], ["Ga", 0.8336, 0.999, 0.0552], ["Ga", 0.6649, 0.1663, 0.0548], ["Ga", 0.8339, 0.5018, 0.0541], ["Ga", 0.9989, 0.8334, 0.0544], ["Ga", 0.0011, 0.3347, 0.0554], ["N", 0.0, 0.5, 0.0679], ["N", 0.1667, 0.8333, 0.0679], ["N", 0.0, 0.0, 0.0679], ["N", 0.1667, 0.3333, 0.0679], ["N", 0.3333, 0.6667, 0.0679], ["N", 0.3333, 0.1667, 0.0679], ["N", 0.5, 0.5, 0.0679], ["N", 0.6667, 0.8333, 0.0679], ["N", 0.5, 0.0, 0.0679], ["N", 0.6667, 0.3333, 0.0679], ["N", 0.8333, 0.6667, 0.0679], ["N", 0.8333, 0.1667, 0.0679], ["Ga", 0.0, 0.5, 0.109], ["Ga", 0.1667, 0.8333, 0.109], ["Ga", 0.0, 0.0, 0.109], ["Ga", 0.1667, 0.3333, 0.109], ["Ga", 0.3333, 0.6667, 0.109], ["Ga", 0.3333, 0.1667, 0.109], ["Ga", 0.5, 0.5, 0.109], ["Ga", 0.6667, 0.8333, 0.109], ["Ga", 0.5, 0.0, 0.109], ["Ga", 0.6667, 0.3333, 0.109], ["Ga", 0.8333, 0.6667, 0.109], ["Ga", 0.8333, 0.1667, 0.109], ["N", 0.1667, 0.6667, 0.1224], ["N", 0.3333, 1.0, 0.1224], ["N", 0.1667, 0.1667, 0.1224], ["N", 0.3333, 0.5, 0.1224], ["N", 0.5, 0.8333, 0.1224], ["N", 0.5, 0.3333, 0.1224], ["N", 0.6667, 0.6667, 0.1224], ["N", 0.8333, 1.0, 0.1224], ["N", 0.6667, 0.1667, 0.1224], ["N", 0.8333, 0.5, 0.1224], ["N", 0.0, 0.8333, 0.1224], ["N", 1.0, 0.3333, 0.1224], ["Ga", 0.1667, 0.6667, 0.1634], ["Ga", 0.3333, 1.0, 0.1634], ["Ga", 0.1667, 0.1667, 0.1634], ["Ga", 0.3333, 0.5, 0.1634], ["Ga", 0.5, 0.8333, 0.1634], ["Ga", 0.5, 0.3333, 0.1634], ["Ga", 0.6667, 0.6667, 0.1634], ["Ga", 0.8333, 1.0, 0.1634], ["Ga", 0.6667, 0.1667, 0.1634], ["Ga", 0.8333, 0.5, 0.1634], ["Ga", 0.0, 0.8333, 0.1634], ["Ga", 1.0, 0.3333, 0.1634], ["N", 0.0, 0.5, 0.1769], ["N", 0.1667, 0.8333, 0.1769], ["N", 0.0, 0.0, 0.1769], ["N", 0.1667, 0.3333, 0.1769], ["N", 0.3333, 0.6667, 0.1769], ["N", 0.3333, 0.1667, 0.1769], ["N", 0.5, 0.5, 0.1769], ["N", 0.6667, 0.8333, 0.1769], ["N", 0.5, 0.0, 0.1769], ["N", 0.6667, 0.3333, 0.1769], ["N", 0.8333, 0.6667, 0.1769], ["N", 0.8333, 0.1667, 0.1769], ["Ga", 0.0, 0.5, 0.2179], ["Ga", 0.1667, 0.8333, 0.2179], ["Ga", 0.0, 0.0, 0.2179], ["Ga", 0.1667, 0.3333, 0.2179], ["Ga", 0.3333, 0.6667, 0.2179], ["Ga", 0.3333, 0.1667, 0.2179], ["Ga", 0.5, 0.5, 0.2179], ["Ga", 0.6667, 0.8333, 0.2179], ["Ga", 0.5, 0.0, 0.2179], ["Ga", 0.6667, 0.3333, 0.2179], ["Ga", 0.8333, 0.6667, 0.2179], ["Ga", 0.8333, 0.1667, 0.2179], ["N", 0.1667, 0.6667, 0.2314], ["N", 0.3333, 1.0, 0.2314], ["N", 0.1667, 0.1667, 0.2314], ["N", 0.3333, 0.5, 0.2314], ["N", 0.5, 0.8333, 0.2314], ["N", 0.5, 0.3333, 0.2314], ["N", 0.6667, 0.6667, 0.2314], ["N", 0.8333, 1.0, 0.2314], ["N", 0.6667, 0.1667, 0.2314], ["N", 0.8333, 0.5, 0.2314], ["N", 0.0, 0.8333, 0.2314], ["N", 1.0, 0.3333, 0.2314], ["H", 0.3333, 1.0, 0.2528], ["H", 0.1667, 0.1667, 0.2528], ["H", 0.3333, 0.5, 0.2528], ["H", 0.5, 0.8333, 0.2528], ["H", 0.6667, 0.6667, 0.2528], ["H", 0.6667, 0.1667, 0.2528], ["H", 0.8333, 0.5, 0.2528], ["H", 0.0, 0.8333, 0.2528], ["H", 1.0, 0.3333, 0.2528], ["O", 0.9253, 0.8634, 0.7121], ["O", 0.0173, 0.5244, 0.628], ["Mg", 0.0503, 0.6224, 0.8018], ["N", 0.7402, 0.177, 0.8601], ["Mg", 0.8091, 0.1341, 0.7046], ["Mg", 0.3427, 0.8372, 0.6428], ["O", 0.4763, 0.3448, 0.6754], ["O", 0.4728, 0.1628, 0.7167], ["N", 0.9888, 0.994, 0.6323], ["N", 0.7898, 0.4726, 0.8788], ["Mg", 0.5054, 0.0006, 0.705], ["O", 0.8499, 0.7092, 0.9586], ["O", 0.4541, 0.9826, 0.8377], ["N", 0.9449, 0.9687, 0.8249], ["N", 0.3558, 0.1727, 0.9568], ["N", 0.2307, 0.0384, 0.8696], ["N", 0.1641, 0.738, 0.7337], ["Mg", 0.1867, 0.3293, 0.7978], ["Mg", 0.3991, 0.1686, 0.7552], ["Mg", 0.6912, 0.8289, 0.7033], ["N", 0.8545, 0.686, 0.6303], ["Mg", 0.1544, 0.2507, 0.7406], ["O", 0.2292, 0.563, 0.6893], ["O", 0.1691, 0.3301, 0.9637], ["Mg", 0.7631, 0.6591, 0.7491], ["N", 0.5587, 0.6291, 0.7372], ["Mg", 0.8339, 0.8718, 0.9437], ["Al", 0.3568, 0.2218, 0.7009], ["Mg", 0.63, 0.9688, 0.8438], ["Al", 0.6837, 0.4891, 0.8494], ["O", 0.9882, 0.136, 0.7179], ["N", 0.6479, 0.9646, 0.7293], ["Mg", 0.8505, 0.3382, 0.6448], ["O", 0.8166, 0.8438, 0.7697], ["O", 0.1712, 0.8316, 0.6273], ["Mg", 0.9221, 0.2789, 0.8333], ["Mg", 0.8332, 0.0139, 0.7967], ["Mg", 0.6321, 0.1842, 0.8249], ["Mg", 0.676, 0.0267, 0.9441], ["Mg", 0.2852, 0.5802, 0.8157], ["Al", 0.6347, 0.8389, 0.8957], ["O", 0.0326, 0.1568, 0.7753], ["O", 0.4798, 0.8556, 0.8968], ["Mg", 0.5524, 0.2214, 0.9386], ["O", 0.3012, 0.3653, 0.9018], ["Mg", 0.5728, 0.5159, 0.7024], ["N", 0.8808, 0.5952, 0.7747], ["O", 0.4375, 0.0244, 0.7729], ["Mg", 0.9622, 0.988, 0.7467], ["N", 0.771, 0.1853, 0.7943], ["Mg", 0.687, 0.024, 0.6463], ["Al", 0.7004, 0.2807, 0.8856], ["Mg", 0.3726, 0.2458, 0.8802], ["O", 0.1653, 0.7576, 0.8633], ["N", 0.6768, 0.6871, 0.6724], ["Mg", 0.9348, 0.5527, 0.7355], ["O", 0.8469, 0.1777, 0.9652], ["O", 0.772, 0.9751, 0.9151], ["Mg", 0.3338, 0.3354, 0.9439], ["Mg", 0.2136, 0.6178, 0.7586], ["Mg", 0.8586, 0.685, 0.6884], ["Mg", 0.4132, 0.0164, 0.8818], ["O", 0.0439, 0.2396, 0.8651], ["N", 0.3371, 0.6567, 0.9559], ["O", 0.497, 0.4182, 0.8578], ["O", 0.4846, 0.0037, 0.9572], ["Mg", 0.565, 0.6716, 0.8218], ["Al", 0.0081, 0.1928, 0.9502], ["O", 0.9321, 0.8383, 0.8829], ["Mg", 0.2357, 0.9193, 0.8363], ["O", 0.3415, 0.6654, 0.6298], ["N", 0.6852, 0.351, 0.6308], ["Mg", 0.446, 0.3533, 0.8153], ["O", 0.1733, 0.8423, 0.9648], ["O", 0.9872, 0.3196, 0.6698], ["N", 0.4023, 0.5015, 0.7951], ["O", 0.7525, 0.5239, 0.7148], ["O", 0.0166, 0.7014, 0.9103], ["Mg", 0.8911, 0.7635, 0.8013], ["O", 0.4079, 0.6419, 0.8498], ["Mg", 0.6797, 0.3099, 0.7064], ["Al", 0.4608, 0.465, 0.7605], ["Al", 0.8545, 0.3259, 0.9451], ["Mg", 0.4522, 0.5375, 0.8796], ["Mg", 0.0436, 0.395, 0.7069], ["Al", 0.0131, 0.6785, 0.6415], ["O", 0.5983, 0.6724, 0.9074], ["O", 0.3436, 0.1559, 0.628], ["O", 0.5188, 0.2115, 0.896], ["Mg", 0.6395, 0.0873, 0.7614], ["Mg", 0.1696, 0.0026, 0.6456], ["O", 0.5094, 0.0011, 0.6282], ["N", 0.0747, 0.4399, 0.8093], ["Mg", 0.1602, 0.4953, 0.9408], ["O", 0.6595, 0.1489, 0.6784], ["Mg", 0.6206, 0.8104, 0.7603], ["N", 0.0412, 0.6922, 0.6794], ["O", 0.6732, 0.8454, 0.6267], ["O", 0.3539, 0.8586, 0.6829], ["O", 0.7003, 0.8655, 0.8619], ["Mg", 0.4435, 0.8955, 0.8003], ["O", 0.7119, 0.3389, 0.9622], ["O", 0.8358, 0.1733, 0.6249], ["O", 0.6341, 0.3563, 0.8233], ["O", 0.5289, 0.3541, 0.7726], ["O", 0.6614, 0.8473, 0.9621], ["Mg", 0.1078, 0.1088, 0.8494], ["Mg", 0.7186, 0.4119, 0.7866], ["Al", 0.1171, 0.8643, 0.8886], ["O", 0.2469, 0.205, 0.8165], ["O", 0.2817, 0.9206, 0.9148], ["Mg", 0.3728, 0.8203, 0.9334], ["Al", 0.8413, 0.8377, 0.8513], ["Mg", 0.5189, 0.6709, 0.6435], ["Mg", 0.9969, 0.1809, 0.6432], ["N", 0.1846, 0.0765, 0.6869], ["Al", 0.2005, 0.7097, 0.6967], ["N", 0.1471, 0.4297, 0.7443], ["Mg", 0.1621, 0.4905, 0.6494], ["Al", 0.8168, 0.8312, 0.643], ["Al", 0.1365, 0.3577, 0.8926], ["O", 0.1729, 0.0211, 0.7535], ["Mg", 0.0077, 0.6821, 0.9494], ["N", 0.0033, 0.2958, 0.9209], ["O", 0.9946, 0.4956, 0.9597], ["O", 0.1839, 0.3379, 0.6293], ["Mg", 0.2233, 0.8743, 0.768], ["Mg", 0.1319, 0.8986, 0.7139], ["O", 0.1752, 0.5367, 0.8935], ["N", 0.3575, 0.3431, 0.7285], ["Mg", 0.1122, 0.039, 0.7955], ["O", 0.9938, 0.0333, 0.9607], ["O", 0.2692, 0.7268, 0.7931], ["O", 0.6038, 0.8624, 0.8024], ["Mg", 0.8189, 0.6476, 0.9006], ["O", 0.8299, 0.9958, 0.6752], ["Al", 0.2941, 0.995, 0.948], ["Mg", 0.3274, 0.5152, 0.7192], ["Mg", 0.5193, 0.6578, 0.9465], ["Mg", 0.6656, 0.5143, 0.6429], ["Mg", 0.3531, 0.3275, 0.6422], ["Mg", 0.8601, 0.1503, 0.8912], ["Mg", 0.961, 0.3169, 0.7712], ["Al", 0.9966, 0.0281, 0.6913], ["O", 0.8528, 0.331, 0.7257], ["Mg", 0.0156, 0.5738, 0.8815], ["O", 0.4954, 0.488, 0.9615], ["N", 0.745, 0.6632, 0.8342], ["O", 0.7287, 0.2153, 0.9192], ["O", 0.4972, 0.5028, 0.6256], ["Mg", 0.3123, 0.7094, 0.8735], ["O", 0.1122, 0.8507, 0.8033], ["Mg", 0.5277, 0.1785, 0.6463]]}, "structure_after_r2scan": {"lattice_angstrom": [[9.567, 5.524, 0.0], [-9.567, 5.524, 0.0], [0.0, 0.0, 47.67]], "sites_fractional": [["Ga", 0.0014, 0.5023, 0.5879], ["Ga", 0.1672, 0.8342, 0.587], ["Ga", 0.9984, 0.997, 0.5917], ["Ga", 0.1699, 0.3327, 0.5891], ["Ga", 0.3339, 0.664, 0.5893], ["Ga", 0.3362, 0.164, 0.5885], ["Ga", 0.5003, 0.4986, 0.5866], ["Ga", 0.6685, 0.8356, 0.5868], ["Ga", 0.5034, 0.001, 0.5884], ["Ga", 0.6712, 0.3368, 0.5919], ["Ga", 0.8379, 0.6692, 0.5898], ["Ga", 0.8317, 0.1658, 0.5865], ["N", 0.1702, 0.6676, 0.5753], ["N", 0.3357, 0.9986, 0.575], ["N", 0.1673, 0.1646, 0.5763], ["N", 0.3327, 0.4996, 0.5749], ["N", 0.4989, 0.8315, 0.5753], ["N", 0.5015, 0.3317, 0.5753], ["N", 0.669, 0.6675, 0.5752], ["N", 0.8357, 0.0003, 0.5746], ["N", 0.6659, 0.1682, 0.5748], ["N", 0.8357, 0.502, 0.5751], ["N", 0.0022, 0.8355, 0.5748], ["N", 0.0036, 0.3352, 0.5757], ["Ga", 0.1673, 0.6668, 0.5341], ["Ga", 0.3339, 0.0002, 0.534], ["Ga", 0.1662, 0.1658, 0.535], ["Ga", 0.3329, 0.4999, 0.534], ["Ga", 0.4996, 0.8332, 0.5342], ["Ga", 0.5009, 0.3326, 0.5345], ["Ga", 0.6679, 0.6669, 0.5342], ["Ga", 0.8346, 0.0002, 0.534], ["Ga", 0.6663, 0.1677, 0.5343], ["Ga", 0.8329, 0.5001, 0.5346], ["Ga", 0.9997, 0.8339, 0.5343], ["Ga", 0.0011, 0.3341, 0.5343], ["N", 0.0, 0.5, 0.5207], ["N", 0.1667, 0.8333, 0.5207], ["N", 0.0, 0.0, 0.5207], ["N", 0.1667, 0.3333, 0.5207], ["N", 0.3333, 0.6667, 0.5207], ["N", 0.3333, 0.1667, 0.5207], ["N", 0.5, 0.5, 0.5207], ["N", 0.6667, 0.8333, 0.5207], ["N", 0.5, 0.0, 0.5207], ["N", 0.6667, 0.3333, 0.5207], ["N", 0.8333, 0.6667, 0.5207], ["N", 0.8333, 0.1667, 0.5207], ["Ga", 0.0, 0.5, 0.4796], ["Ga", 0.1667, 0.8333, 0.4796], ["Ga", 0.0, 0.0, 0.4796], ["Ga", 0.1667, 0.3333, 0.4796], ["Ga", 0.3333, 0.6667, 0.4796], ["Ga", 0.3333, 0.1667, 0.4796], ["Ga", 0.5, 0.5, 0.4796], ["Ga", 0.6667, 0.8333, 0.4796], ["Ga", 0.5, 0.0, 0.4796], ["Ga", 0.6667, 0.3333, 0.4796], ["Ga", 0.8333, 0.6667, 0.4796], ["Ga", 0.8333, 0.1667, 0.4796], ["N", 0.1667, 0.6667, 0.4662], ["N", 0.3333, 1.0, 0.4662], ["N", 0.1667, 0.1667, 0.4662], ["N", 0.3333, 0.5, 0.4662], ["N", 0.5, 0.8333, 0.4662], ["N", 0.5, 0.3333, 0.4662], ["N", 0.6667, 0.6667, 0.4662], ["N", 0.8333, 1.0, 0.4662], ["N", 0.6667, 0.1667, 0.4662], ["N", 0.8333, 0.5, 0.4662], ["N", 0.0, 0.8333, 0.4662], ["N", 1.0, 0.3333, 0.4662], ["Ga", 0.1667, 0.6667, 0.4251], ["Ga", 0.3333, 1.0, 0.4251], ["Ga", 0.1667, 0.1667, 0.4251], ["Ga", 0.3333, 0.5, 0.4251], ["Ga", 0.5, 0.8333, 0.4251], ["Ga", 0.5, 0.3333, 0.4251], ["Ga", 0.6667, 0.6667, 0.4251], ["Ga", 0.8333, 1.0, 0.4251], ["Ga", 0.6667, 0.1667, 0.4251], ["Ga", 0.8333, 0.5, 0.4251], ["Ga", 0.0, 0.8333, 0.4251], ["Ga", 1.0, 0.3333, 0.4251], ["N", 0.0, 0.5, 0.4117], ["N", 0.1667, 0.8333, 0.4117], ["N", 0.0, 0.0, 0.4117], ["N", 0.1667, 0.3333, 0.4117], ["N", 0.3333, 0.6667, 0.4117], ["N", 0.3333, 0.1667, 0.4117], ["N", 0.5, 0.5, 0.4117], ["N", 0.6667, 0.8333, 0.4117], ["N", 0.5, 0.0, 0.4117], ["N", 0.6667, 0.3333, 0.4117], ["N", 0.8333, 0.6667, 0.4117], ["N", 0.8333, 0.1667, 0.4117], ["Ga", 0.0, 0.5, 0.3707], ["Ga", 0.1667, 0.8333, 0.3707], ["Ga", 0.0, 0.0, 0.3707], ["Ga", 0.1667, 0.3333, 0.3707], ["Ga", 0.3333, 0.6667, 0.3707], ["Ga", 0.3333, 0.1667, 0.3707], ["Ga", 0.5, 0.5, 0.3707], ["Ga", 0.6667, 0.8333, 0.3707], ["Ga", 0.5, 0.0, 0.3707], ["Ga", 0.6667, 0.3333, 0.3707], ["Ga", 0.8333, 0.6667, 0.3707], ["Ga", 0.8333, 0.1667, 0.3707], ["N", 0.1667, 0.6667, 0.3572], ["N", 0.3333, 1.0, 0.3572], ["N", 0.1667, 0.1667, 0.3572], ["N", 0.3333, 0.5, 0.3572], ["N", 0.5, 0.8333, 0.3572], ["N", 0.5, 0.3333, 0.3572], ["N", 0.6667, 0.6667, 0.3572], ["N", 0.8333, 1.0, 0.3572], ["N", 0.6667, 0.1667, 0.3572], ["N", 0.8333, 0.5, 0.3572], ["N", 0.0, 0.8333, 0.3572], ["N", 1.0, 0.3333, 0.3572], ["H", 0.3333, 1.0, 0.3358], ["H", 0.1667, 0.1667, 0.3358], ["H", 0.3333, 0.5, 0.3358], ["H", 0.5, 0.8333, 0.3358], ["H", 0.6667, 0.6667, 0.3358], ["H", 0.6667, 0.1667, 0.3358], ["H", 0.8333, 0.5, 0.3358], ["H", 0.0, 0.8333, 0.3358], ["H", 1.0, 0.3333, 0.3358], ["Ga", 0.9974, 0.4983, 0.0004], ["Ga", 0.1643, 0.8325, 0.0034], ["Ga", 0.0012, 0.0033, 0.9997], ["Ga", 0.1703, 0.3353, 0.0026], ["Ga", 0.3302, 0.663, 0.9952], ["Ga", 0.3373, 0.169, 0.9971], ["Ga", 0.4976, 0.4949, 0.9996], ["Ga", 0.6611, 0.8328, 0.001], ["Ga", 0.4934, 0.997, 0.9991], ["Ga", 0.6703, 0.3363, 0.9994], ["Ga", 0.8281, 0.6717, 0.998], ["Ga", 0.83, 0.1644, 0.0045], ["N", 0.1651, 0.6631, 0.013], ["N", 0.3329, 0.0019, 0.0136], ["N", 0.1694, 0.1661, 0.0133], ["N", 0.3346, 0.5023, 0.0137], ["N", 0.4934, 0.8321, 0.0127], ["N", 0.5023, 0.3315, 0.0131], ["N", 0.6627, 0.6658, 0.0131], ["N", 0.832, 0.9975, 0.0143], ["N", 0.661, 0.1635, 0.0135], ["N", 0.8343, 0.5062, 0.0127], ["N", 0.9962, 0.8353, 0.0134], ["N", 0.9995, 0.334, 0.0142], ["Ga", 0.1676, 0.6656, 0.0541], ["Ga", 0.3344, 0.0017, 0.0544], ["Ga", 0.1677, 0.1661, 0.0542], ["Ga", 0.3346, 0.5019, 0.0542], ["Ga", 0.4981, 0.8328, 0.0538], ["Ga", 0.4999, 0.3329, 0.0539], ["Ga", 0.6663, 0.6661, 0.0541], ["Ga", 0.8334, 0.9987, 0.055], ["Ga", 0.6644, 0.166, 0.0546], ["Ga", 0.8335, 0.5015, 0.054], ["Ga", 0.9985, 0.8334, 0.0544], ["Ga", 0.0009, 0.3346, 0.0552], ["N", 0.0, 0.5, 0.0679], ["N", 0.1667, 0.8333, 0.0679], ["N", 0.0, 0.0, 0.0679], ["N", 0.1667, 0.3333, 0.0679], ["N", 0.3333, 0.6667, 0.0679], ["N", 0.3333, 0.1667, 0.0679], ["N", 0.5, 0.5, 0.0679], ["N", 0.6667, 0.8333, 0.0679], ["N", 0.5, 0.0, 0.0679], ["N", 0.6667, 0.3333, 0.0679], ["N", 0.8333, 0.6667, 0.0679], ["N", 0.8333, 0.1667, 0.0679], ["Ga", 0.0, 0.5, 0.109], ["Ga", 0.1667, 0.8333, 0.109], ["Ga", 0.0, 0.0, 0.109], ["Ga", 0.1667, 0.3333, 0.109], ["Ga", 0.3333, 0.6667, 0.109], ["Ga", 0.3333, 0.1667, 0.109], ["Ga", 0.5, 0.5, 0.109], ["Ga", 0.6667, 0.8333, 0.109], ["Ga", 0.5, 0.0, 0.109], ["Ga", 0.6667, 0.3333, 0.109], ["Ga", 0.8333, 0.6667, 0.109], ["Ga", 0.8333, 0.1667, 0.109], ["N", 0.1667, 0.6667, 0.1224], ["N", 0.3333, 1.0, 0.1224], ["N", 0.1667, 0.1667, 0.1224], ["N", 0.3333, 0.5, 0.1224], ["N", 0.5, 0.8333, 0.1224], ["N", 0.5, 0.3333, 0.1224], ["N", 0.6667, 0.6667, 0.1224], ["N", 0.8333, 1.0, 0.1224], ["N", 0.6667, 0.1667, 0.1224], ["N", 0.8333, 0.5, 0.1224], ["N", 0.0, 0.8333, 0.1224], ["N", 1.0, 0.3333, 0.1224], ["Ga", 0.1667, 0.6667, 0.1634], ["Ga", 0.3333, 1.0, 0.1634], ["Ga", 0.1667, 0.1667, 0.1634], ["Ga", 0.3333, 0.5, 0.1634], ["Ga", 0.5, 0.8333, 0.1634], ["Ga", 0.5, 0.3333, 0.1634], ["Ga", 0.6667, 0.6667, 0.1634], ["Ga", 0.8333, 1.0, 0.1634], ["Ga", 0.6667, 0.1667, 0.1634], ["Ga", 0.8333, 0.5, 0.1634], ["Ga", 0.0, 0.8333, 0.1634], ["Ga", 1.0, 0.3333, 0.1634], ["N", 0.0, 0.5, 0.1769], ["N", 0.1667, 0.8333, 0.1769], ["N", 0.0, 0.0, 0.1769], ["N", 0.1667, 0.3333, 0.1769], ["N", 0.3333, 0.6667, 0.1769], ["N", 0.3333, 0.1667, 0.1769], ["N", 0.5, 0.5, 0.1769], ["N", 0.6667, 0.8333, 0.1769], ["N", 0.5, 0.0, 0.1769], ["N", 0.6667, 0.3333, 0.1769], ["N", 0.8333, 0.6667, 0.1769], ["N", 0.8333, 0.1667, 0.1769], ["Ga", 0.0, 0.5, 0.2179], ["Ga", 0.1667, 0.8333, 0.2179], ["Ga", 0.0, 0.0, 0.2179], ["Ga", 0.1667, 0.3333, 0.2179], ["Ga", 0.3333, 0.6667, 0.2179], ["Ga", 0.3333, 0.1667, 0.2179], ["Ga", 0.5, 0.5, 0.2179], ["Ga", 0.6667, 0.8333, 0.2179], ["Ga", 0.5, 0.0, 0.2179], ["Ga", 0.6667, 0.3333, 0.2179], ["Ga", 0.8333, 0.6667, 0.2179], ["Ga", 0.8333, 0.1667, 0.2179], ["N", 0.1667, 0.6667, 0.2314], ["N", 0.3333, 1.0, 0.2314], ["N", 0.1667, 0.1667, 0.2314], ["N", 0.3333, 0.5, 0.2314], ["N", 0.5, 0.8333, 0.2314], ["N", 0.5, 0.3333, 0.2314], ["N", 0.6667, 0.6667, 0.2314], ["N", 0.8333, 1.0, 0.2314], ["N", 0.6667, 0.1667, 0.2314], ["N", 0.8333, 0.5, 0.2314], ["N", 0.0, 0.8333, 0.2314], ["N", 1.0, 0.3333, 0.2314], ["H", 0.3333, 1.0, 0.2528], ["H", 0.1667, 0.1667, 0.2528], ["H", 0.3333, 0.5, 0.2528], ["H", 0.5, 0.8333, 0.2528], ["H", 0.6667, 0.6667, 0.2528], ["H", 0.6667, 0.1667, 0.2528], ["H", 0.8333, 0.5, 0.2528], ["H", 0.0, 0.8333, 0.2528], ["H", 1.0, 0.3333, 0.2528], ["O", 0.9123, 0.8534, 0.7116], ["O", 0.0121, 0.5209, 0.6278], ["Mg", 0.0345, 0.6041, 0.8024], ["N", 0.7247, 0.1602, 0.8602], ["Mg", 0.7933, 0.1209, 0.7052], ["Mg", 0.3353, 0.8302, 0.6428], ["O", 0.4583, 0.3392, 0.6767], ["O", 0.4577, 0.1506, 0.7165], ["N", 0.9822, 0.9884, 0.6317], ["N", 0.7759, 0.4579, 0.879], ["Mg", 0.4915, 0.9879, 0.7054], ["O", 0.8436, 0.7037, 0.9592], ["O", 0.4371, 0.9664, 0.8379], ["N", 0.9286, 0.9534, 0.8248], ["N", 0.3493, 0.1649, 0.9569], ["N", 0.215, 0.0247, 0.87], ["N", 0.1487, 0.7263, 0.7334], ["Mg", 0.1703, 0.3112, 0.7994], ["Mg", 0.382, 0.1542, 0.7552], ["Mg", 0.6849, 0.8199, 0.7034], ["N", 0.8487, 0.6824, 0.6299], ["Mg", 0.1342, 0.2379, 0.7418], ["O", 0.2191, 0.5533, 0.6896], ["O", 0.1611, 0.3223, 0.9635], ["Mg", 0.7436, 0.6363, 0.7502], ["N", 0.5424, 0.6102, 0.7375], ["Mg", 0.8271, 0.8633, 0.9431], ["Al", 0.3408, 0.211, 0.7017], ["Mg", 0.6139, 0.953, 0.8439], ["Al", 0.6689, 0.4737, 0.8496], ["O", 0.9723, 0.1232, 0.7184], ["N", 0.6333, 0.9492, 0.7295], ["Mg", 0.8464, 0.3346, 0.6445], ["O", 0.7994, 0.8252, 0.7695], ["O", 0.1653, 0.827, 0.6271], ["Mg", 0.9061, 0.2632, 0.8339], ["Mg", 0.8164, 0.9979, 0.7968], ["Mg", 0.6161, 0.1681, 0.8252], ["Mg", 0.6679, 0.0173, 0.9438], ["Mg", 0.2703, 0.5643, 0.8154], ["Al", 0.6224, 0.825, 0.8955], ["O", 0.0147, 0.1413, 0.776], ["O", 0.4666, 0.8395, 0.8968], ["Mg", 0.5451, 0.2136, 0.9382], ["O", 0.2877, 0.354, 0.902], ["Mg", 0.5633, 0.5095, 0.7021], ["N", 0.8657, 0.5762, 0.7752], ["O", 0.4191, 0.0069, 0.7726], ["Mg", 0.9465, 0.9723, 0.747], ["N", 0.7541, 0.1727, 0.7941], ["Mg", 0.68, 0.0172, 0.6464], ["Al", 0.6864, 0.2658, 0.8854], ["Mg", 0.3572, 0.2315, 0.8803], ["O", 0.1511, 0.7452, 0.8637], ["N", 0.6701, 0.6792, 0.6721], ["Mg", 0.92, 0.536, 0.7361], ["O", 0.8393, 0.1698, 0.9651], ["O", 0.7598, 0.962, 0.9147], ["Mg", 0.3259, 0.3268, 0.9437], ["Mg", 0.2019, 0.6086, 0.7576], ["Mg", 0.8494, 0.6752, 0.6889], ["Mg", 0.3971, 0.0028, 0.8817], ["O", 0.0309, 0.2266, 0.8653], ["N", 0.3288, 0.6475, 0.9559], ["O", 0.4825, 0.4031, 0.858], ["O", 0.4753, 0.9939, 0.9572], ["Mg", 0.5498, 0.6563, 0.8216], ["Al", 0.0, 0.1853, 0.95], ["O", 0.917, 0.8255, 0.8828], ["Mg", 0.2187, 0.9059, 0.8365], ["O", 0.3357, 0.6598, 0.6296], ["N", 0.6779, 0.3445, 0.6311], ["Mg", 0.4317, 0.3379, 0.8154], ["O", 0.1656, 0.8356, 0.9649], ["O", 0.9809, 0.3132, 0.6693], ["N", 0.3859, 0.484, 0.7954], ["O", 0.7405, 0.5128, 0.7147], ["O", 0.0019, 0.6896, 0.9102], ["Mg", 0.8754, 0.7457, 0.8016], ["O", 0.3921, 0.6262, 0.8496], ["Mg", 0.6644, 0.2977, 0.7062], ["Al", 0.4444, 0.4464, 0.7609], ["Al", 0.8465, 0.3161, 0.9445], ["Mg", 0.4397, 0.5249, 0.8794], ["Mg", 0.0291, 0.3829, 0.7068], ["Al", 0.0065, 0.6744, 0.6413], ["O", 0.5882, 0.6592, 0.9074], ["O", 0.3381, 0.1509, 0.6281], ["O", 0.5051, 0.1976, 0.8959], ["Mg", 0.621, 0.0692, 0.7618], ["Mg", 0.1623, 0.9979, 0.6457], ["O", 0.5024, 0.9937, 0.6279], ["N", 0.0593, 0.4227, 0.8104], ["Mg", 0.152, 0.486, 0.9405], ["O", 0.6446, 0.1346, 0.6784], ["Mg", 0.6024, 0.7916, 0.7601], ["N", 0.0322, 0.6861, 0.679], ["O", 0.6668, 0.839, 0.6266], ["O", 0.3421, 0.848, 0.6829], ["O", 0.6829, 0.8479, 0.8616], ["Mg", 0.4245, 0.8783, 0.8005], ["O", 0.705, 0.3306, 0.9619], ["O", 0.829, 0.1674, 0.6249], ["O", 0.6192, 0.3405, 0.8237], ["O", 0.5164, 0.3384, 0.7726], ["O", 0.6553, 0.8389, 0.9621], ["Mg", 0.0907, 0.092, 0.8497], ["Mg", 0.705, 0.3896, 0.7869], ["Al", 0.1011, 0.8512, 0.8886], ["O", 0.2324, 0.1867, 0.8168], ["O", 0.2702, 0.9089, 0.915], ["Mg", 0.362, 0.8093, 0.9331], ["Al", 0.8251, 0.8229, 0.8512], ["Mg", 0.5123, 0.6643, 0.6436], ["Mg", 0.9906, 0.1746, 0.6433], ["N", 0.1716, 0.0668, 0.6867], ["Al", 0.189, 0.6996, 0.6968], ["N", 0.1281, 0.4177, 0.7444], ["Mg", 0.1555, 0.4844, 0.6495], ["Al", 0.8109, 0.8272, 0.6433], ["Al", 0.1233, 0.3461, 0.8924], ["O", 0.1539, 0.0039, 0.7534], ["Mg", 0.9996, 0.675, 0.9492], ["N", 0.9911, 0.2858, 0.9208], ["O", 0.9864, 0.4871, 0.9594], ["O", 0.1782, 0.3327, 0.6291], ["Mg", 0.2051, 0.859, 0.768], ["Mg", 0.1187, 0.8875, 0.7137], ["O", 0.162, 0.5249, 0.8936], ["N", 0.336, 0.3228, 0.7304], ["Mg", 0.0949, 0.0224, 0.7957], ["O", 0.9862, 0.0262, 0.9604], ["O", 0.2514, 0.7092, 0.7929], ["O", 0.5866, 0.8472, 0.802], ["Mg", 0.8032, 0.6349, 0.8998], ["O", 0.8205, 0.9863, 0.6748], ["Al", 0.289, 0.9869, 0.948], ["Mg", 0.312, 0.4985, 0.72], ["Mg", 0.5115, 0.6494, 0.9465], ["Mg", 0.6611, 0.5104, 0.6429], ["Mg", 0.3465, 0.3218, 0.6423], ["Mg", 0.8471, 0.1376, 0.8911], ["Mg", 0.9476, 0.3037, 0.7726], ["Al", 0.9855, 0.0198, 0.6918], ["O", 0.8366, 0.3177, 0.7243], ["Mg", 0.0013, 0.5606, 0.8817], ["O", 0.4876, 0.4799, 0.9615], ["N", 0.7291, 0.6473, 0.8344], ["O", 0.7176, 0.2039, 0.9192], ["O", 0.4916, 0.4967, 0.6255], ["Mg", 0.2982, 0.6959, 0.8731], ["O", 0.0961, 0.8344, 0.8034], ["Mg", 0.521, 0.1684, 0.6461]]}, "definitions": "The barrier for holes is the channel's valence edge less the insulator's, and that for electrons is the insulator's conduction edge less the channel's. By our own rule, the glass's valence edge passes over one filled level for every 20 anions, which in oxides usually puts it 0.2 to 0.7 eV under the highest, and with nitrogen can put it further. Its conduction edge passes over up to as many empty levels that are spread over fewer than ten atoms.", "run_times": ["r²SCAN and HSE06 on the channel's crystal (4 atoms): 11 s on 16 vCPUs (Intel Xeon).", "melt, quench and vibrations of the glass with PET-MAD, 6 runs (137 atoms): 3,003 to 3,242 s each on 4 vCPUs (AMD EPYC).", "r²SCAN relaxation of the glass in the DFT code, 6 runs (137 atoms): 147 to 644 s each on 16 vCPUs (Intel Xeon).", "levels of the glass in the DFT code, once with HSE06 and twice with dielectric-dependent PBE0, 6 runs (137 atoms): 400 to 563 s each on 16 vCPUs (Intel Xeon).", "melt and quench of the insulator on the channel with PET-MAD, 10 runs (321 atoms): 620 to 3,644 s each on 16 vCPUs (AMD EPYC, Intel Xeon).", "r²SCAN relaxation of the stack in the DFT code, 10 runs (411 atoms): 409 to 1,240 s each on 16 vCPUs (Intel Xeon)."]}